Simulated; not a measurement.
{"formula": "NdGaO3", "space_group": "Pnma", "property": "sound speeds, the Debye temperature, and rough estimates of the thermal conductivity", "method": {"name": "Christoffel's equation for sound, starting from the crystal as relaxed in r²SCAN+D3", "program": "dft", "run_in": "r²SCAN+D3", "by_quantity": ["Debye temperature, longitudinal speed of sound, transverse speed of sound: r²SCAN+D3, from the elastic constants"], "in_general": "The elastic constants, from strained cells in the ground state's own method, give the speeds and the Debye temperature. Cahill's model gives the conductivity of a glass, and Slack's formula a rough one for the crystal, with no scattering calculated and the anharmonicity guessed from Poisson's ratio. In our test on 51 measured crystals, with r²SCAN's elastic constants, Slack's was typically off by a factor of 2.6, either way. The ground state's own program gives the stresses. Our own scripts fit the elastic constants to them, and apply the published formulas.", "caveats": ["Our PAW files hold the 4f electrons of Nd in the core, as those of a trivalent ion, so its 4f moments and levels are left out unless a method treats that shell by name."]}, "structure": {"cell": {"a": 5.494, "b": 7.699, "c": 5.422}, "sites": [["Nd", "4c", 0.0433, 0.25, 0.4897], ["Ga", "4a", 0, 0, 0], ["O", "4c", 0.4832, 0.25, 0.5796], ["O", "8d", 0.2124, 0.5427, 0.7131]], "relaxed_in": "r²SCAN+D3", "starting_structure": "a measured one from the Crystallography Open Database"}, "values": {"longitudinal_sound_speed_of_a_polycrystal_in_km/s": 6.43, "shear_sound_speed_of_a_polycrystal_in_km/s": 3.48, "Debye_mean_of_the_sound_speeds_in_km/s": 3.87, "highest_sound_speed_in_any_direction_in_km/s": 6.76, "lowest_sound_speed_in_any_direction_in_km/s": 3.17, "acoustic_impedance_of_a_polycrystal_in_MRayl": 48.8, "Debye_temperature_from_the_elastic_constants_in_K": 511, "least_lattice_thermal_conductivity_at_300_K_by_Cahill's_model_in_W/(m_K)": 1.21, "lattice_thermal_conductivity_at_300_K_by_Slack's_formula_in_W/(m_K)": 7.5}, "notes_on_the_results": {"notes": ["Sound, from the elastic constants by the DFT code's r²SCAN+D3: in a polycrystal 6.43 km/s lengthwise and 3.48 in shear, from a bulk modulus of 191 GPa, a shear modulus of 91.9 GPa and a density of 7.59 g/cm³. Its acoustic impedance is 48.8 MRayl.", "The three waves' speeds in km/s are 5.82, 3.97 and 3.28 along a; 6.34, 3.97 and 3.78 along b; 6.63, 3.78 and 3.28 along c. Over all directions they range from 3.17 to 6.76.", "Debye temperature: 511 K, from a mean speed of 3.87 km/s, which is over the single crystal's directions and weights the slowest waves most.", "Cahill's model gives 1.21 W/(m K) at 300 K for the conductivity that its lattice would have as a glass, which is roughly the least that it could have.", "Slack's formula gives 7.5 W/(m K) at 300 K, for 20 atoms in the primitive cell and a Grüneisen parameter of 1.73, which is only guessed from Poisson's ratio, 0.29. No scattering of phonons was calculated."]}, "run_times": {"this_calculation": ["r²SCAN+D3 relaxation in a fixed cell for the elastic constants, 7 runs (20 atoms, 90 k-points): from 10 s (3 steps) to 22 s (4 steps) on 16 vCPUs, summing to 1.9 min."]}}